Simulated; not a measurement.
{"formula": "La2ScIr4As3", "space_group": "P-4m2", "property": "Mössbauer parameters", "of": {"nucleus": "193Ir"}, "method": {"name": "r²SCAN", "program": "dft", "known_error": "These runs use's own PAW data, which differ from the ground state's."}, "notes": ["Spin–orbit coupling is left out, which can move the gradients at and beside Ir. In our tests it moved some heavy elements' by next to nothing, and Bi's in Bi₂Se₃ by over half."], "structure": {"cell": {"a": 4.15, "c": 11.075}, "sites": [["La", "2g", 0, 0.5, 0.2625], ["Sc", "1a", 0, 0, 0], ["Ir", "1c", 0.5, 0.5, 0.5], ["Ir", "1d", 0, 0, 0.5], ["Ir", "2g", 0, 0.5, 0.8517], ["As", "1b", 0.5, 0.5, 0], ["As", "2g", 0, 0.5, 0.6297]], "relaxed_in": "r²SCAN", "starting_structure": "a calculated one from the Alexandria database"}, "values": {"sites": {"Ir1": {"isomer_shift_mm_per_s": -1.09, "quadrupole_splitting_mm_per_s": -2.39, "Vzz_1e21_V_per_m2": -15.5, "asymmetry": 0, "Vzz_axis": "along c"}, "Ir2": {"isomer_shift_mm_per_s": -1.11, "quadrupole_splitting_mm_per_s": -1.13, "Vzz_1e21_V_per_m2": -7.31, "asymmetry": 0, "Vzz_axis": "along c"}, "Ir3": {"isomer_shift_mm_per_s": 0.54, "quadrupole_splitting_mm_per_s": 6.39, "Vzz_1e21_V_per_m2": 41.4, "asymmetry": 0.08, "Vzz_axis": "at right angles to c"}}, "mean_isomer_shift_mm_per_s": -0.28}, "ground_state": {"method": "r²SCAN", "program": "dft", "energy_above_hull_meV_per_atom": 134, "magnetic_order": "none"}, "notes_on_the_results": {"notes": ["The parameters are for atoms at rest. Velocities are for the γ ray of 73 keV. The splitting has the sign of eQVzz, for the ground level's tabulated quadrupole moment Q of +751 mb (Stone, IAEA, INDC(NDS)-0833, 2021). A site's number counts its element's sites in the structure's order.", "By Löwdin's projections in the DFT code, Ir1's d orbitals hold 8.08 electrons, and dxy + dx²−y² − (dxz + dyz)/2 − dz² is −0.17, with z along the axis of Vzz; Ir2's d orbitals hold 8.06 electrons, and dxy + dx²−y² − (dxz + dyz)/2 − dz² is −0.10, with z along the axis of Vzz; Ir3's d orbitals hold 8.19 electrons, and dxy + dx²−y² − (dxz + dyz)/2 − dz² is −0.02, with z along the axis of Vzz. These counts move charge from anions to cations, so they compare only between sites with like neighbours, and to about 0.03 electron. A positive imbalance makes Vzz more positive, but uneven p orbitals, which aren't counted, often outweigh it.", "The isomer shift is against Ir metal, from the density at the nucleus by a straight line that is fitted to the measured shifts of 7 sites. So few sites make the known error itself unsure, and five of them are complex ions, which we calculated in salts of our own choice."]}, "run_times": {"this_property": ["r²SCAN single point with electric field gradients (10 atoms, 1,960 k-points): 2.2 min on 4 vCPUs (Intel Xeon).", "r²SCAN single point with electric field gradients on a coarser k-mesh as a check (10 atoms, 968 k-points): 82 s on 4 vCPUs (Intel Xeon).", "r²SCAN single point (10 atoms, 432 k-points): 45 s on 4 vCPUs (AMD EPYC).", "Together these used 17 vCPU-minutes."]}}